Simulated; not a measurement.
{"material": "amorphous Si₇₇Zr₁₂Ti₁₁ oxide", "family": "silicate glasses and oxynitrides", "design": {"base": "Si", "second": "Zr", "second_percent": 12, "third": "Ti", "third_percent": 11, "fourth": null, "fourth_percent": 0, "nitrogen": 0}, "nominal_atomic_percent": {"O": 66.67, "Si": 25.67, "Ti": 3.67, "Zr": 4.0}, "method": "One cell of this glass, which learned potentials quenched from the melt and DFT then relaxed. One cell's values scatter about the glass's. Springs kept the hot anions from pairing. So fast a quench leaves more disorder than a real glass has, and the composition may really crystallise or unmix. VASP then calculated the cells in r²SCAN+rVV10 at one k-point, without spin. A cell counts as relaxed if no force is over 0.15 eV/Å. A learned potential proposes how the ions follow a strain or a field, and directions in which it slides are pinned. That can leave one cell's modulus a fifth too high. The moduli are Voigt's averages, an upper bound. Neighbours are counted within 1.32 times the cation's usual distance to its three nearest anions, and their means are over the cations. The mean bond length averages each kind of bond's median. The formation energy is from the elements' crystals and molecules, whose runs had their own cutoff and k-meshes, with no correction. The electrons' responses are plain r²SCAN's. The spectrum is of independent electrons on a finer mesh, with the empty bands raised by HSE06's shift. Tauc's line is fitted where α is 30,000 to 100,000 per cm, and no gap is given where it ends well below the cells' lowest transitions. The index is at 633 nm, from ε∞ in a finite field, with that spectrum's dispersion.", "check_against_measurements": {"summary": "Against measurements on dense films and bulk glasses of oxides and oxynitrides, this method's mean error, and its root-mean-square error in a change, were: density 1% low and 5% (45 cases); Young's modulus 18% low and 21% (29 cases); index 1% high and 3% (34 cases); dielectric constant κ 3% low and 37% (76 cases); Tauc gap 13% low and 23% (31 cases, and 1 with no value). Over amorphous materials of all sorts, they were 1% high and 2% for 50 bond lengths, and 1% high and 13% for 53 coordination numbers. No formation energy or thermal conductivity was compared.", "properties": {"density": {"bar": "met", "least_change_taken_as_resolved": "12%"}, "Young's modulus": {"bar": "missed, with an error in a change of 21% (23% among films), against a bar of 11% and 64% for predicting no change", "least_change_taken_as_resolved": "26%"}, "refractive index": {"bar": "missed, with an error in a change of 4.1% among films, against a bar of 3.5% and 19% for predicting no change", "least_change_taken_as_resolved": "7%"}, "dielectric constant κ": {"bar": "missed, with an error in a change of 37% (45% among films), against a bar of 15% and 90% for predicting no change", "least_change_taken_as_resolved": "45%"}, "Tauc gap": {"bar": "missed, with an error in a change of 23%, against a bar of 9% and 39% for predicting no change", "least_change_taken_as_resolved": "26%"}, "mean bond length": {"bar": "missed, with an error in a change of 2.7% among films, against a bar of 2% and 22% for predicting no change", "least_change_taken_as_resolved": "4%"}, "mean coordination number": {"bar": "missed, with an error in a change of 13% (15% among films), against a bar of 10% and 69% for predicting no change", "least_change_taken_as_resolved": "17%"}}}, "atoms_in_the_cell": {"O": 68, "Si": 26, "Ti": 4, "Zr": 4}, "density_g_per_cm3": 2.674, "youngs_modulus_gpa": 73.678, "mean_coordination": 4.147, "mean_bond_length_angstrom": 1.698, "formation_energy_ev_per_atom": -3.078, "static_dielectric_constant": 5.386, "refractive_index": 1.614, "tauc_gap_ev": 5.444, "bulk_modulus_gpa": 42.03, "shear_modulus_gpa": 30.5, "electronic_dielectric_constant": 2.556, "hse06_gap_between_levels_at_gamma_ev": 5.452, "failures": [], "structure_from_the_learned_potential": {"cubic_cell_side_angstrom": 11.396, "positions_angstrom": {"O": [[6.142, 0.739, 6.088], [8.467, 11.148, 6.542], [2.693, 7.511, 6.029], [7.847, 4.078, 3.36], [10.896, 9.616, 11.095], [0.44, 3.467, 7.319], [3.546, 5.583, 10.181], [4.326, 0.46, 1.382], [4.667, 7.822, 3.897], [10.189, 4.133, 5.485], [5.883, 2.958, 1.922], [10.226, 4.926, 9.531], [4.613, 4.449, 8.03], [5.785, 5.318, 3.29], [10.938, 7.937, 1.739], [3.257, 5.581, 3.686], [8.965, 6.844, 10.707], [7.662, 6.529, 1.632], [7.608, 4.664, 6.119], [8.498, 3.219, 10.439], [6.764, 7.386, 7.045], [7.509, 5.155, 8.924], [2.828, 7.622, 2.071], [1.101, 2.856, 4.753], [11.386, 9.808, 6.259], [3.852, 1.819, 6.343], [3.899, 9.612, 7.457], [0.125, 7.19, 10.216], [5.625, 2.948, 4.591], [11.223, 1.432, 2.991], [1.166, 5.315, 5.588], [10.421, 10.438, 2.143], [2.718, 5.141, 1.192], [2.156, 5.792, 7.95], [9.092, 0.285, 3.993], [4.64, 0.604, 4.043], [3.62, 3.151, 11.243], [7.564, 7.349, 4.506], [8.448, 0.156, 9.932], [9.756, 6.089, 3.24], [9.209, 1.217, 1.388], [6.513, 10.807, 8.335], [1.324, 0.17, 4.828], [5.001, 6.028, 5.686], [9.173, 8.378, 6.341], [1.495, 0.301, 7.435], [6.616, 9.489, 5.933], [6.54, 7.777, 11.015], [8.43, 2.219, 5.584], [10.434, 8.968, 8.582], [6.149, 1.389, 10.252], [10.675, 5.527, 0.757], [1.279, 4.325, 10.533], [2.421, 1.311, 2.886], [5.102, 8.888, 1.477], [2.36, 2.641, 8.834], [4.204, 8.961, 10.371], [1.536, 9.291, 9.397], [0.167, 7.289, 6.923], [3.602, 0.234, 9.239], [3.323, 10.046, 3.022], [10.664, 0.949, 6.109], [9.079, 3.356, 7.834], [11.121, 1.986, 9.908], [6.322, 10.347, 10.968], [0.867, 5.978, 2.825], [8.628, 8.884, 0.905], [4.544, 6.938, 8.153]], "Si": [[4.677, 6.15, 4.14], [10.204, 9.228, 1.121], [6.847, 11.379, 9.837], [0.524, 11.319, 6.209], [7.937, 7.498, 0.368], [3.972, 8.633, 2.595], [10.881, 6.373, 2.135], [8.755, 4.196, 9.183], [2.77, 4.518, 11.118], [1.558, 6.511, 6.597], [7.648, 8.127, 5.911], [9.164, 0.801, 5.529], [1.161, 1.488, 3.888], [10.41, 6.104, 10.66], [8.84, 3.635, 6.234], [3.648, 5.63, 8.579], [5.035, 1.575, 5.265], [5.513, 8.996, 11.303], [6.892, 10.905, 6.767], [0.383, 3.916, 5.772], [2.4, 6.09, 2.419], [10.63, 8.602, 7.017], [9.947, 0.512, 2.627], [3.652, 0.244, 2.828], [0.07, 8.776, 9.821], [6.278, 3.694, 3.29]], "Ti": [[7.974, 5.95, 3.313], [3.252, 9.859, 9.122], [0.682, 3.301, 9.123], [2.955, 1.298, 7.88]], "Zr": [[5.05, 1.991, 0.4], [9.438, 1.567, 10.844], [4.571, 8.05, 6.481], [6.263, 5.425, 7.397]]}}, "structure_relaxed_by_dft": {"cubic_cell_side_angstrom": 11.382, "positions_angstrom": {"O": [[6.099, 0.734, 6.1], [8.447, 11.15, 6.546], [2.687, 7.521, 6.045], [7.84, 4.057, 3.352], [10.878, 9.609, 11.095], [0.441, 3.462, 7.299], [3.537, 5.572, 10.182], [4.32, 0.449, 1.354], [4.667, 7.817, 3.888], [10.173, 4.126, 5.469], [5.856, 2.941, 1.914], [10.224, 4.903, 9.52], [4.608, 4.451, 8.025], [5.779, 5.302, 3.296], [10.924, 7.911, 1.736], [3.26, 5.574, 3.709], [8.965, 6.84, 10.69], [7.653, 6.501, 1.619], [7.605, 4.693, 6.108], [8.515, 3.171, 10.427], [6.757, 7.398, 7.057], [7.504, 5.131, 8.937], [2.844, 7.587, 2.051], [1.099, 2.869, 4.728], [11.367, 9.817, 6.269], [3.807, 1.821, 6.309], [3.889, 9.641, 7.454], [0.136, 7.177, 10.201], [5.613, 2.937, 4.588], [11.202, 1.427, 2.982], [1.16, 5.326, 5.581], [10.415, 10.413, 2.164], [2.75, 5.08, 1.22], [2.144, 5.789, 7.952], [9.069, 0.289, 3.992], [4.63, 0.59, 4.028], [3.624, 3.117, 11.198], [7.54, 7.325, 4.502], [8.465, 0.134, 9.879], [9.752, 6.069, 3.257], [9.185, 1.18, 1.369], [6.495, 10.762, 8.323], [1.324, 0.187, 4.83], [5.003, 6.043, 5.699], [9.159, 8.374, 6.331], [1.487, 0.33, 7.446], [6.606, 9.483, 5.906], [6.536, 7.786, 10.987], [8.391, 2.225, 5.576], [10.4, 8.965, 8.587], [6.177, 1.405, 10.185], [10.658, 5.505, 0.759], [1.276, 4.312, 10.537], [2.417, 1.313, 2.869], [5.106, 8.895, 1.476], [2.376, 2.676, 8.816], [4.204, 8.973, 10.351], [1.518, 9.304, 9.382], [0.16, 7.292, 6.935], [3.591, 0.262, 9.261], [3.298, 10.031, 3.0], [10.644, 0.971, 6.103], [9.066, 3.34, 7.816], [11.153, 1.954, 9.87], [6.323, 10.365, 10.968], [0.879, 5.951, 2.816], [8.611, 8.871, 0.918], [4.532, 6.945, 8.158]], "Si": [[4.683, 6.149, 4.151], [10.189, 9.21, 1.136], [6.856, 11.36, 9.806], [0.521, 11.328, 6.212], [7.927, 7.487, 0.364], [3.968, 8.62, 2.583], [10.873, 6.348, 2.141], [8.754, 4.167, 9.176], [2.774, 4.492, 11.116], [1.548, 6.513, 6.599], [7.636, 8.115, 5.899], [9.141, 0.814, 5.527], [1.159, 1.496, 3.873], [10.405, 6.09, 10.648], [8.821, 3.64, 6.219], [3.637, 5.63, 8.58], [5.007, 1.569, 5.252], [5.513, 9.006, 11.288], [6.872, 10.89, 6.756], [0.383, 3.921, 5.754], [2.416, 6.057, 2.423], [10.609, 8.606, 7.02], [9.928, 0.502, 2.626], [3.643, 0.239, 2.804], [0.063, 8.768, 9.818], [6.266, 3.68, 3.285]], "Ti": [[7.973, 5.929, 3.303], [3.235, 9.877, 9.121], [0.685, 3.308, 9.106], [2.958, 1.316, 7.884]], "Zr": [[5.067, 1.97, 0.368], [9.472, 1.519, 10.811], [4.559, 8.067, 6.49], [6.26, 5.435, 7.408]]}}, "run_times": ["melt and quench on the learned potential PET-MAD-S 1.6 (with VASP's single points, to correct its pressure), 6 runs (99 to 102 atoms): 5,128 to 7,530 s each on 4 vCPUs (AMD EPYC).", "r²SCAN+rVV10 relaxation in VASP, 6 runs (99 to 102 atoms): 432 to 2,558 s each on 16 vCPUs (AMD EPYC, Intel Xeon).", "r²SCAN response to a field in VASP, 4 runs (99 to 102 atoms): 1,857 to 4,649 s each on 16 vCPUs (AMD EPYC).", "r²SCAN+rVV10 force constants in VASP, 4 runs (99 to 102 atoms): 584 to 766 s each on 16 vCPUs (AMD EPYC, Intel Xeon).", "r²SCAN+rVV10 elastic constants in VASP, 6 runs (99 to 102 atoms): 681 to 1,827 s each on 16 vCPUs (AMD EPYC).", "HSE06 levels in VASP, 4 runs (99 to 102 atoms): 85 to 255 s each on 16 vCPUs (AMD EPYC, Intel Xeon).", "r²SCAN optical spectrum in VASP, 4 runs (99 to 102 atoms): 551 to 1,025 s each on 16 vCPUs (AMD EPYC, Intel Xeon).", "r²SCAN response to a field in VASP (again, by damped steps, as the Born charges had missed their sum rule), 2 runs (99 atoms): 3,027 to 3,249 s each on 16 vCPUs (AMD EPYC)."]}